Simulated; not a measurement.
{"formula": "Bi(AsF6)F2", "space_group": "P2_1/m", "property": "orbital make-up of the electronic states", "method": {"name": "r²SCAN+rVV10, with Löwdin's projections of the states", "program": "our DFT code", "known_error": "In our tests on 61 crystals, our DFT code and VASP agreed within 0.05 eV on a centre and 1 point on a share nine times in ten, but another choice of orbitals often changes a share by 10 to 60% of itself, and typically moves a centre by 0.1 eV, or by 0.3 for an early metal's d and 0.7 for a metal's p."}, "notes": ["Our DFT code projects the states on free atoms' orbitals, made orthogonal by Löwdin's method, and our own script averages over energy, so counts and shares are approximate.", "A shell's centre is the mean energy of the middle 80% of its filled states, over all its element's atoms, and its marks are the means around their 10% and 90% points. Its count includes its share of the bonds, so a formally empty shell has one too.", "What a shell has below the lowest energy that is counted, as in the 2s bands of N, O and F, is left out, so its count can be short.", "Energies are from the valence-band top, and states are counted down to −12 eV, or −17 for Bi 6s and As 4s. A shell may have gaps between its marks, so its centre is a mean and needn't be a level. Weight in a distant band can pull a mark far out, and the centre too.", "The shares of the highest filled and the lowest empty state are means over any states that are degenerate with them. Those within 0.3 eV can differ, since a flatter band nearby can outweigh that state.", "The rest of the states lies in shells that aren't named, such as most elements' outer s, or in no orbital, as between the atoms.", "These states are calculated without spin–orbit coupling, which would split Bi 6p.", "The remaining notes are on the crystal's structure and ground state.", "Without spin–orbit coupling, the gap in r²SCAN+rVV10 of a compound of Pb, Bi or Po can be far wider than the real one, as it is in PbTe and Bi₂Te₃.", "With spin–orbit coupling a gap in r²SCAN+rVV10 is usually too narrow, so it needn't be nearer the real one than the gap without."], "structure": {"cell": {"a": 6.551, "b": 6.007, "c": 7.313, "beta": 109.21}, "sites": [["Bi", "2e", 0.0886, 0.25, 0.4008], ["As", "2e", 0.6837, 0.25, 0.8147], ["F", "2e", 0.4809, 0.25, 0.91], ["F", "2e", 0.5051, 0.25, 0.575], ["F", "2e", 0.8786, 0.25, 0.048], ["F", "2e", 0.9002, 0.25, 0.7224], ["F", "4f", 0.1824, 0.5163, 0.626], ["F", "4f", 0.3067, 0.0383, 0.1907]], "relaxed_in": "r²SCAN+rVV10", "starting_structure": "a guess, made by putting other elements into another crystal's structure, and relaxing or resizing it with learned potentials"}, "values": {"filled_shells": {"Bi 6s": {"electrons_per_atom": 1.9, "centre_eV": -6.71, "lower_mark_eV": -9.2, "upper_mark_eV": -0.3}, "Bi 6p": {"electrons_per_atom": 0.9, "centre_eV": -3.5, "lower_mark_eV": -5.4, "upper_mark_eV": -1.3}, "As 4s": {"electrons_per_atom": 0.6, "centre_eV": -9.49, "lower_mark_eV": -9.8, "upper_mark_eV": -8.7}, "As 4p": {"electrons_per_atom": 0.9, "centre_eV": -5.62, "lower_mark_eV": -6.0, "upper_mark_eV": -4.4}, "F 2p": {"electrons_per_atom": 5.5, "centre_eV": -2.56, "lower_mark_eV": -5.5, "upper_mark_eV": -1.1}}, "shares_within_0.3_eV_of_the_valence_band_top_percent": {"F 2p": 70, "Bi 6s": 23, "Bi 6p": 5, "the rest": 1}, "shares_within_0.3_eV_of_the_conduction_band_bottom_percent": {"Bi 6p": 37, "As 4s": 27, "F 2p": 25, "Bi 6s": 1, "the rest": 10}, "shares_of_the_highest_filled_state_percent": {"F 2p": 69, "Bi 6s": 25, "Bi 6p": 5, "the rest": 1}, "shares_of_the_lowest_empty_state_percent": {"Bi 6p": 39, "As 4s": 25, "F 2p": 24, "Bi 6s": 1, "the rest": 10}}, "ground_state": {"method": "r²SCAN+rVV10", "program": "our DFT code", "energy_above_hull_meV_per_atom": 0, "magnetic_order": "none"}, "run_times": {"this_property": ["Our DFT code, r²SCAN+rVV10 single point with density of states (20 atoms, 4×4×4 k-mesh, 648-point k-mesh for the density of states): 33 s on 16 vCPUs (AMD EPYC)."]}}